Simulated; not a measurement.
{"material": "amorphous SiO₂/largely crystalline HfO₂ with an oxide layer of 50% Mg and 50% Th", "family": "dipole layers between amorphous silica and largely crystalline hafnia", "design": {"dopant": "Th", "codopant": "Mg", "share": 50}, "added_cations_1e14_per_cm2": {"Mg": 3.63, "Th": 3.63}, "method": "Learned potentials made this structure. NEP89 quenched the two films, and PET-MAD relaxed them, and then, with every mass set to 25 u, melted the middle of the stack at 5000 K, held it at 3200 K for 4.5 ps, cooled it to 1400 K in 9 ps and then to 100 K, and relaxed it. r²SCAN at 500 eV (PAW, Γ point, dipole correction) then relaxed it for up to 12 steps, towards 0.12 eV/Å. Atoms tagged 0 stayed where the potentials put them, and those tagged 2 moved as one body. The undoped stacks' and crystalline oxides' values were calculated beforehand in the DFT code, with the same PAW files. A threshold shift is the vacuum step of a blank, which is the same stack with a layer of HfO₂, less this stack's.", "check_against_measurements": "This method missed its check: for six elements, differences between mean shifts were 0.32 V off, where 0.25 was allowed and predicting no change gives 0.44. That supports a large change's direction, and not its size. The other quantities are unchecked. No measured shift was compared for Th.", "limits": "There is no silicon channel, gate metal or fixed charge, and the layer was put at the interface by hand. The potentials have no explicit long-range electrostatics. PET-MAD's energies favour large dipoles more than r²SCAN's do, so it probably exaggerates differences between layers. The slab's free faces can set its gap. The melt's height is fixed by an assumed volume for each oxide, which the added thickness mostly repeats.", "note": "This is one small glass. Its step scatters from glass to glass by 0.6 to 1.2 V, depending on the layer, so only the mean of many is a prediction. A state's shares are as the DFT code divides it among the atoms, and another division would give other shares.", "zero_of_the_shifts": "The blank only adds HfO₂ to HfO₂, which should shift nothing, yet its vacuum step lies 0.26 ± 0.05 V from that of the stack with no layer, for an unknown cause. So the zero of these shifts is unsure by about that much, and those from the blank were mostly more negative than the measured ones.", "threshold_shift_of_all_cells_V": {"mean": -0.279, "standard_error": 0.066, "cells": 128, "mean_from_the_stack_with_no_layer": -0.014}, "r2SCAN": {"vacuum_step_hafnia_less_silica_eV": 0.81, "slab_gap_eV": 3.492, "highest_filled_state_shares": {"O": 0.96, "Si": 0.0, "Hf": 0.04, "Th": 0.0, "Mg": 0.0}, "lowest_empty_state_shares": {"O": 0.69, "Si": 0.26, "Hf": 0.01, "Th": 0.03, "Mg": 0.01}, "threshold_shift_V": -1.357, "largest_force_left_eV_per_angstrom": 0.109, "dopants": {"Mg": {"effective_coordination_number": 4.1, "oxygen_bond_angstrom": 1.981, "share_of_its_oxygens_on_Si": 0.46, "share_of_its_oxygens_on_Hf": 0.31}, "Th": {"effective_coordination_number": 5.6, "oxygen_bond_angstrom": 2.328, "share_of_its_oxygens_on_Si": 0.45, "share_of_its_oxygens_on_Hf": 0.55}}, "Si_O_Si_bridges": 41, "oxygens_on_one_Si": 13, "O_O_bonds": 0}, "structure_from_the_learned_potentials": {"cell_angstrom": [10.5, 10.5, 29.0], "elements": "O O Si Si O O O O O Si O O O Si Si Si O O Si O Si O O Si O Si O Si O O O O O O O Si Si O Si O Si Si Si O O O Si Si O Si O O O O Si O O Si O O O O O O Si O O O O O Si O Hf O O O O Hf Hf Hf O O O O O Hf O Hf O Hf O O O O Hf Hf O O Hf O O O Hf Hf Hf O O O O Hf O O Hf O O Hf Hf O O O O O O O O Hf O Hf O O O O Hf O O O Hf Hf O Hf O O Hf O O O O Th O O Mg Mg O O Th Th Mg O O O Th O Mg O", "tags": "01011100010100111110101100111011011000000010000101000001101110110101001122121222111121212111222212121112122211222112112212211112111212212221121211111111111111111111", "positions_angstrom": [[4.548, 9.423, 6.255], [9.817, 3.655, 9.372], [1.286, 8.733, 8.864], [0.712, 2.553, 9.725], [6.243, 3.275, 15.99], [5.768, 7.661, 13.548], [8.358, 1.677, 8.426], [8.595, 7.397, 7.719], [8.01, 4.345, 7.531], [4.42, 6.589, 10.238], [7.079, 8.586, 5.766], [3.756, 0.344, 10.244], [4.397, 6.359, 8.642], [4.321, 5.8, 7.146], [9.066, 8.852, 11.771], [8.644, 10.386, 14.439], [9.081, 8.779, 10.099], [0.241, 1.791, 11.001], [9.284, 4.764, 10.702], [0.946, 1.65, 8.408], [9.364, 7.44, 9.162], [2.76, 8.645, 8.177], [6.01, 1.383, 9.681], [5.26, 3.459, 14.684], [8.089, 6.135, 5.54], [7.242, 4.876, 6.186], [7.726, 8.044, 12.074], [4.412, 1.707, 9.711], [7.077, 1.994, 18.015], [6.336, 0.711, 5.284], [8.949, 10.209, 12.765], [3.42, 5.501, 10.875], [6.229, 2.314, 7.323], [7.372, 5.814, 13.196], [4.359, 2.08, 14.845], [0.662, 1.818, 6.797], [0.393, 9.435, 6.19], [3.767, 2.085, 8.257], [6.037, 2.273, 5.725], [2.039, 2.406, 6.221], [8.977, 3.139, 7.994], [6.831, 1.205, 8.324], [3.251, 9.453, 10.884], [0.237, 0.528, 5.891], [6.647, 10.227, 7.702], [4.456, 2.57, 5.584], [3.451, 2.866, 6.84], [7.625, 4.195, 13.025], [1.895, 8.942, 5.748], [2.976, 3.952, 11.026], [9.952, 2.892, 6.712], [6.951, 3.549, 5.214], [3.434, 4.455, 7.122], [9.718, 8.455, 5.596], [8.378, 7.651, 6.132], [4.229, 2.969, 10.689], [1.875, 3.639, 9.848], [3.227, 8.516, 6.603], [10.445, 8.219, 12.267], [10.45, 4.965, 11.749], [3.166, 9.434, 12.464], [3.613, 6.975, 6.275], [6.269, 3.397, 13.363], [5.848, 6.416, 11.029], [6.135, 9.835, 6.205], [8.84, 6.097, 9.925], [0.512, 7.299, 9.041], [8.043, 3.989, 11.415], [0.296, 9.447, 7.803], [5.799, 5.492, 6.58], [6.577, 6.972, 12.354], [1.664, 9.367, 10.318], [1.411, 0.08, 22.257], [5.246, 8.834, 21.777], [3.96, 3.204, 19.34], [0.043, 0.084, 23.729], [7.39, 0.016, 20.114], [9.248, 1.83, 23.357], [1.41, 7.08, 22.255], [9.248, 8.829, 23.359], [8.903, 3.868, 19.118], [0.559, 5.516, 17.769], [1.694, 9.021, 14.491], [8.217, 5.636, 16.387], [5.291, 7.083, 23.735], [2.148, 6.836, 18.312], [8.103, 0.08, 23.785], [10.228, 4.968, 15.999], [2.523, 1.83, 21.973], [5.412, 7.312, 18.231], [5.428, 7.211, 16.232], [4.144, 9.856, 15.607], [0.044, 7.083, 23.73], [8.103, 3.581, 23.784], [3.995, 8.829, 23.36], [6.66, 7.08, 22.262], [2.212, 7.037, 16.219], [10.496, 5.336, 21.772], [10.33, 1.532, 16.921], [7.771, 1.831, 21.973], [7.102, 10.279, 14.922], [6.669, 3.434, 20.206], [7.531, 3.962, 17.473], [1.411, 3.58, 22.256], [2.447, 10.01, 18.142], [8.102, 7.08, 23.786], [5.291, 0.082, 23.734], [7.772, 5.331, 21.972], [1.372, 2.501, 17.604], [2.256, 2.309, 19.332], [7.774, 8.83, 21.973], [5.292, 3.582, 23.736], [3.995, 5.33, 23.362], [9.298, 3.274, 16.591], [9.556, 0.958, 18.591], [3.996, 1.829, 23.362], [5.102, 4.623, 19.794], [6.449, 7.388, 20.054], [10.496, 8.835, 21.773], [5.245, 5.335, 21.778], [10.186, 6.716, 14.94], [0.043, 3.582, 23.728], [2.85, 3.581, 23.784], [1.028, 4.01, 14.854], [3.914, 6.026, 18.895], [8.132, 1.856, 19.708], [1.184, 3.735, 20.156], [6.66, 0.079, 22.262], [3.777, 0.958, 17.845], [9.254, 9.09, 15.274], [0.971, 8.498, 17.945], [2.851, 0.08, 23.784], [0.62, 8.359, 15.928], [10.496, 1.835, 21.771], [2.524, 8.831, 21.969], [1.87, 0.349, 19.825], [9.247, 5.33, 23.358], [6.659, 3.581, 22.262], [5.244, 1.836, 21.778], [10.226, 5.326, 19.714], [9.154, 7.002, 19.606], [2.85, 7.08, 23.783], [7.989, 8.544, 19.632], [2.523, 5.331, 21.971], [1.323, 6.71, 20.084], [1.258, 0.049, 16.487], [4.434, 4.817, 14.664], [0.208, 2.625, 13.163], [2.33, 6.441, 13.397], [6.243, 5.336, 18.252], [0.462, 6.489, 12.991], [2.666, 4.665, 14.043], [1.45, 0.981, 13.527], [3.69, 8.447, 18.352], [3.668, 7.76, 14.488], [7.444, 7.505, 15.46], [1.222, 9.702, 12.727], [7.212, 8.423, 17.746], [2.357, 3.607, 12.448], [9.485, 1.168, 14.932], [5.537, 0.902, 16.457], [4.072, 8.14, 10.441], [2.673, 0.45, 14.898], [8.882, 3.888, 13.947]]}, "structure_after_r2SCAN": {"cell_angstrom": [10.5, 10.5, 29.0], "elements": "O O Si Si O O O O O Si O O O Si Si Si O O Si O Si O O Si O Si O Si O O O O O O O Si Si O Si O Si Si Si O O O Si Si O Si O O O O Si O O Si O O O O O O Si O O O O O Si O Hf O O O O Hf Hf Hf O O O O O Hf O Hf O Hf O O O O Hf Hf O O Hf O O O Hf Hf Hf O O O O Hf O O Hf O O Hf Hf O O O O O O O O Hf O Hf O O O O Hf O O O Hf Hf O Hf O O Hf O O O O Th O O Mg Mg O O Th Th Mg O O O Th O Mg O", "tags": "01011100010100111110101100111011011000000010000101000001101110110101001122121222111121212111222212121112122211222112112212211112111212212221121211111111111111111111", "positions_angstrom": [[4.548, 9.423, 6.255], [9.789, 3.605, 9.378], [1.286, 8.733, 8.864], [0.669, 2.518, 9.737], [6.086, 2.797, 15.855], [5.71, 7.621, 13.434], [8.358, 1.677, 8.426], [8.595, 7.397, 7.719], [8.01, 4.345, 7.531], [4.371, 6.529, 10.24], [7.079, 8.586, 5.766], [3.78, 0.288, 10.211], [4.397, 6.359, 8.642], [4.321, 5.8, 7.146], [8.957, 8.551, 11.81], [8.4, 10.119, 14.406], [8.904, 8.605, 10.146], [0.155, 1.696, 10.953], [9.193, 4.679, 10.717], [0.946, 1.65, 8.408], [9.348, 7.354, 9.168], [2.76, 8.645, 8.177], [6.005, 1.394, 9.673], [5.127, 2.962, 14.528], [8.089, 6.135, 5.54], [7.242, 4.876, 6.186], [7.949, 7.356, 12.198], [4.4, 1.685, 9.718], [6.788, 1.595, 17.944], [6.336, 0.711, 5.284], [8.567, 9.859, 12.737], [3.367, 5.435, 10.857], [6.229, 2.314, 7.323], [6.857, 5.407, 13.291], [4.196, 1.61, 14.726], [0.662, 1.818, 6.797], [0.393, 9.435, 6.19], [3.767, 2.085, 8.257], [6.037, 2.273, 5.725], [2.039, 2.406, 6.221], [8.977, 3.139, 7.994], [6.831, 1.205, 8.324], [3.255, 9.427, 10.898], [0.237, 0.528, 5.891], [6.647, 10.227, 7.702], [4.456, 2.57, 5.584], [3.451, 2.866, 6.84], [7.426, 3.905, 12.984], [1.895, 8.942, 5.748], [2.904, 3.89, 11.043], [9.952, 2.892, 6.712], [6.951, 3.549, 5.214], [3.434, 4.455, 7.122], [9.718, 8.455, 5.596], [8.378, 7.651, 6.132], [4.18, 2.928, 10.704], [1.828, 3.604, 9.837], [3.227, 8.516, 6.603], [10.429, 8.087, 12.202], [10.351, 4.843, 11.764], [3.153, 9.404, 12.472], [3.613, 6.975, 6.275], [6.212, 2.872, 13.245], [5.819, 6.335, 10.96], [6.135, 9.835, 6.205], [8.841, 5.964, 9.829], [0.512, 7.299, 9.041], [7.916, 3.91, 11.365], [0.296, 9.447, 7.803], [5.799, 5.492, 6.58], [6.481, 6.709, 12.384], [1.656, 9.366, 10.319], [0.96, -0.428, 22.162], [4.794, 8.326, 21.682], [3.571, 2.892, 19.441], [-0.409, -0.424, 23.634], [7.08, -0.453, 20.004], [8.797, 1.322, 23.262], [0.959, 6.572, 22.16], [8.797, 8.321, 23.264], [8.562, 3.436, 19.033], [0.28, 5.14, 17.66], [1.546, 8.74, 14.374], [7.985, 5.291, 16.337], [4.84, 6.575, 23.641], [1.835, 6.451, 18.226], [7.651, -0.428, 23.69], [9.954, 4.656, 15.886], [2.071, 1.322, 21.878], [5.11, 6.869, 18.086], [5.216, 6.88, 16.072], [3.801, 9.503, 15.757], [-0.408, 6.575, 23.635], [7.651, 3.073, 23.689], [3.544, 8.321, 23.266], [6.208, 6.572, 22.167], [2.019, 6.742, 16.11], [10.044, 4.828, 21.677], [10.093, 1.196, 16.852], [7.319, 1.323, 21.878], [6.886, 10.013, 14.964], [6.298, 2.967, 20.105], [7.286, 3.567, 17.376], [0.959, 3.072, 22.161], [2.279, 9.622, 17.996], [7.651, 6.572, 23.691], [4.84, -0.426, 23.639], [7.32, 4.823, 21.878], [1.124, 2.155, 17.515], [1.966, 1.857, 19.264], [7.322, 8.322, 21.878], [4.84, 3.074, 23.641], [3.543, 4.822, 23.267], [9.082, 2.94, 16.491], [9.256, 0.62, 18.48], [3.544, 1.321, 23.268], [4.809, 4.256, 19.687], [6.076, 6.856, 19.948], [10.045, 8.327, 21.678], [4.793, 4.827, 21.683], [9.944, 6.456, 14.869], [-0.409, 3.074, 23.633], [2.399, 3.073, 23.689], [0.867, 3.755, 14.8], [3.604, 5.592, 18.69], [7.811, 1.412, 19.659], [0.765, 3.216, 20.068], [6.209, -0.429, 22.167], [3.512, 0.692, 17.864], [9.065, 8.842, 15.22], [0.738, 8.146, 17.844], [2.399, -0.428, 23.689], [0.453, 8.094, 15.821], [10.044, 1.327, 21.676], [2.073, 8.323, 21.874], [1.579, -0.116, 19.66], [8.796, 4.822, 23.263], [6.208, 3.073, 22.167], [4.793, 1.328, 21.683], [9.929, 4.851, 19.603], [8.818, 6.522, 19.51], [2.398, 6.572, 23.688], [7.642, 8.045, 19.624], [2.072, 4.823, 21.876], [0.999, 6.239, 19.988], [1.016, -0.292, 16.39], [4.345, 4.335, 14.494], [0.073, 2.432, 13.138], [2.256, 6.21, 13.358], [5.927, 4.884, 18.069], [0.376, 6.342, 13.0], [2.532, 4.442, 14.068], [1.275, 0.766, 13.49], [3.464, 8.046, 18.304], [3.54, 7.567, 14.455], [7.304, 7.21, 15.466], [1.186, 9.526, 12.636], [6.933, 8.018, 17.696], [2.233, 3.458, 12.412], [9.269, 0.914, 14.787], [5.324, 0.534, 16.496], [4.012, 8.076, 10.457], [2.51, 0.222, 14.849], [8.735, 3.725, 13.879]]}, "run_times": ["melt and quench of 2 cells with the learned potential PET-MAD, 64 runs (164 atoms): 2,047 to 6,307 s each on 4 vCPUs (AMD EPYC, Intel Xeon).", "r²SCAN relaxation, 128 runs (164 atoms): 174 to 1,179 s each on 16 vCPUs (AMD EPYC, Intel Xeon).", "HSE06 single point, 4 runs (164 atoms): 700 to 747 s each on 16 vCPUs (AMD EPYC)."]}